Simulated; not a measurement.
{"formula": "Na4Zr2TiO4(CO3)4", "space_group": "C2/c", "property": "effective masses", "method": {"name": "r²SCAN without spin–orbit coupling or phonons, as the bare bands' conductivity masses, averaged over each edge's carriers at 300 K", "program": "The DFT code and BoltzTraP2 26.3.1"}, "notes": ["A carrier's mass is the harmonic mean over directions.", "The distance to the next band is the least at one k-point, among the states within 0.1 eV of the edge.", "Values are capped at 50 mₑ. A heavier mass is only rough, and the interpolation's noise can make it far too light.", "Coordinates of k are in the reciprocal axes of the conventional cell.", "The remaining notes are on the crystal's structure and ground state.", "In a wide-gap oxide of Ti, V, Nb, Ta, Mo or W, the gap in r²SCAN is typically 0 to 15% below the measured edge of absorption, by our tests."], "caution": "Some of these results are doubtful; see the notes after them.", "structure": {"cell": {"a": 10.206, "b": 6.632, "c": 17.799, "beta": 94.19}, "sites": [["Na", "8f", 0.0987, 0.0459, 0.0816], ["Na", "8f", 0.1285, 0.4266, 0.5675], ["Zr", "8f", 0.1919, 0.2949, 0.2481], ["Ti", "4e", 0, 0.79, 0.25], ["C", "8f", 0.0954, 0.3228, 0.385], ["C", "8f", 0.1505, 0.1611, 0.9002], ["O", "8f", 0.0209, 0.2906, 0.3229], ["O", "8f", 0.0383, 0.2108, 0.8655], ["O", "8f", 0.0497, 0.3481, 0.4471], ["O", "8f", 0.1355, -0.0134, 0.2401], ["O", "8f", 0.1364, 0.3968, 0.7361], ["O", "8f", 0.1548, 0.073, 0.9622], ["O", "8f", 0.2204, 0.3208, 0.3739], ["O", "8f", 0.2407, 0.2989, 0.1316]], "relaxed_in": "r²SCAN", "starting_structure": "a measured one from the Crystallography Open Database"}, "values": {"electron_mass_mₑ": 3.4, "electron_masses_by_direction_mₑ": {"along b": 1.4, "along a": 6.5, "normal to the ab plane": "over 50"}, "electron_density_of_states_mass_mₑ": 8.9, "effective_density_of_conduction_states_at_300_K_per_cm3": 6.6e+20, "conduction_bottom_at": "zone-boundary point k = (0.5, 0.5, 0)", "distance_to_the_next_conduction_band_eV": 0.0, "hole_mass_mₑ": 8.4, "hole_masses_by_direction_mₑ": {"normal to the bc plane": 5.1, "along b": 11, "along c": 14}, "hole_density_of_states_mass_mₑ": 12, "effective_density_of_valence_states_at_300_K_per_cm3": 1.1e+21, "valence_top_at": "near k = (0, 0.21, 0)", "distance_to_the_next_valence_band_eV": 0.0}, "ground_state": {"method": "r²SCAN", "program": "dft", "energy_above_hull_meV_per_atom": 0, "magnetic_order": "none"}, "notes_on_the_results": {"notes": ["Electrons, whose edge lies at the zone-boundary point k = (0.5, 0.5, 0): 1.39 mₑ along b, 6.52 along a and 1000 normal to the ab plane, with a harmonic mean of 3.43. Their density-of-states mass, with all bands and valleys, is 8.85 mₑ. At the edge's own wavevector, the next band lies 0.01 eV higher. Among the states within 0.1 eV of the edge, that vertical distance falls to zero.", "HSE06 puts the valence top at Γ, so the holes' masses may differ from these."], "on_the_method": {"known_error": "We have no test on bands as narrow as its electrons' and holes', whose masses depend strongly on the functional, and whose real carriers often hop as small polarons."}}, "run_times": {"this_property": ["r²SCAN single point with band energies, 6 runs (54 atoms, 16 k-points): from 9 s (bands at 1 k-point) to 2.3 min (bands at 320 k-points) on 16 vCPUs (AMD EPYC), summing to 7.4 min.", "BoltzTraP2, band interpolation and Boltzmann transport (54 atoms, 17 bands, 482 irreducible k-points): 5 s on 4 vCPUs (AMD EPYC).", "Together these used 2.0 vCPU-hours."]}}